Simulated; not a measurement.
{"formula": "ZrPd14In", "space_group": "P4/mmm", "property": "plasma frequency and Fermi velocity", "method": {"name": "r²SCAN", "program": "The DFT code and BoltzTraP2 26.3.1", "known_error": "In our tests on 28 metals, its plasma frequencies missed the measured ones by 13% in the median and were mostly too high, most of all in the magnets Fe and FeSn, at 1.7 and 2.6 times the measured."}, "notes": ["BoltzTraP2 interpolated the bands from 9792 irreducible k-points. The sums over the Fermi surface are at 300 K, without spin–orbit coupling. The plasma frequency is Drude's, unscreened. All electrons are taken to have one mean free path λ, which isn't calculated. Correlations that make electrons heavier are left out."], "structure": {"cell": {"a": 5.621, "c": 7.838}, "sites": [["Zr", "1a", 0, 0, 0], ["Pd", "1b", 0, 0, 0.5], ["Pd", "1d", 0.5, 0.5, 0.5], ["Pd", "2e", 0, 0.5, 0.5], ["Pd", "2f", 0, 0.5, 0], ["Pd", "8r", 0.2483, 0.2483, 0.2506], ["In", "1c", 0.5, 0.5, 0]], "relaxed_in": "r²SCAN", "starting_structure": "a calculated one from the Alexandria database"}, "values": {"plasma_frequency_eV": 3.94, "rms_fermi_velocity_1e5_m_per_s": 3.23, "resistivity_times_mean_free_path_1e-16_ohm_m2": 12.3, "lowest_plasma_frequency_eV": 3.5, "highest_plasma_frequency_eV": 4.14, "resistivity_times_mean_free_path_along_best_axis_1e-16_ohm_m2": 11.6, "resistivity_times_mean_free_path_along_worst_axis_1e-16_ohm_m2": 14.1}, "ground_state": {"method": "r²SCAN", "program": "dft", "energy_above_hull_meV_per_atom": 30, "magnetic_order": "none"}, "notes_on_the_results": {"notes": ["The plasma frequency is 4.14 eV in the ab plane and 3.50 along c, with a root mean square of 3.94. On their own k-mesh, these sums have 0.88 states per eV and atom at the Fermi level.", "The resistivity times λ is 11.6 × 10⁻¹⁶ Ω m² in the ab plane and 14.1 along c, with a harmonic mean of 12.3."]}, "run_times": {"this_property": ["r²SCAN single point with band energies, 38 runs (16 atoms, 245 k-points): from 9 s (bands at 40 k-points) to 77 s (bands at 320 k-points) on 16 vCPUs, summing to 25 min.", "BoltzTraP2, band interpolation and Boltzmann transport, 5 runs (16 atoms, 15 bands): from 4 s (40 irreducible k-points) to 23 s (1,326 irreducible k-points) on 4 vCPUs (AMD EPYC), summing to 52 s.", "BoltzTraP2, band interpolation and Boltzmann transport, 2 runs (16 atoms, 15 bands): 1.7 min (3,600 irreducible k-points) and 8.6 min (9,792 irreducible k-points) on 32 vCPUs (AMD EPYC).", "Together these used 12 vCPU-hours."]}}